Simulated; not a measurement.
{"formula": "Sr2Mg4Ge3Si", "space_group": "P-4m2", "property": "relaxed structure and formation energy", "method": {"name": "r²SCAN", "program": "dft", "known_error": "On alloys and other crystals with few anions or none in our tests, it missed measured formation enthalpies by 0.05 eV per atom and volumes by 1.5% on average. Its competing phases and elements may have used any of our builds. Put on one zero, their energies agreed within 0.13 meV per atom in nine of ten, but about one magnetic run in fifty ended in another state."}, "notes": ["A learned potential took the relaxation's first steps, and DFT finished it. No distortion of lower symmetry was looked for, except any that an order of spins or orbitals brings, so the crystal may be unstable against one.", "The hull is built from a list of measured and predicted phases of these elements, in the same method. Most of those were relaxed by a learned potential and then loosely by DFT, which in a few left the potential's cell as it was.", "The states at the Fermi level are averaged over about 0.1 eV.", "A label such as Mg1 counts that element's sites, in the structure's order.", "Our list of phases has no other structure of this formula, so none was compared."], "values": {"formation_energy_eV_per_atom": -0.436, "energy_above_hull_meV_per_atom": 58, "cohesive_energy_eV_per_atom": 3.11, "band_gap_eV": 0.0, "states_at_fermi_level_per_eV_per_atom": 0.24, "unenhanced_sommerfeld_coefficient_mJ_per_K2_per_mol_of_atoms": 0.56, "density_g_per_cm3": 3.71, "volume_Å3_per_atom": 23.21, "magnetic_order": "none", "dimensions_of_bonding": 3, "is_polar": false, "nearest_neighbours_Å": {"Mg–Ge": 2.61, "Mg–Si": 2.71, "Sr–Mg": 3.44}, "neighbours": {"Sr": "8 Mg (4 at 3.44 and 4 at 3.69 Å), 6 Ge (4 at 3.47 and 2 at 3.56 Å) and 2 Si at 3.56 Å", "Mg1 and Mg2": "4 Ge at 2.75 Å, 4 Mg at 3.20 Å and 4 Sr at 3.69 Å", "Mg3": "3 Ge (1 at 2.61 and 2 at 2.71 Å), 2 Si at 2.71 Å and 4 Sr at 3.44 Å", "Ge1": "4 Mg at 2.71 Å, 4 Si at 3.20 Å and 4 Sr at 3.56 Å", "Ge2": "5 Mg (1 at 2.61 and 4 at 2.75 Å) and 4 Sr at 3.47 Å", "Si": "4 Mg at 2.71 Å, 4 Ge at 3.20 Å and 4 Sr at 3.56 Å [distorted cuboctahedron]"}, "lowest_mixture_of_other_formulas": [{"formula": "SrMg4Ge3", "space_group": "P4/mmm", "share_of_atoms": 0.4, "formation_energy_eV_per_atom": -0.461, "structure_is_by_analogy": true}, {"formula": "SrMg2Ge2", "space_group": "I4/mmm", "share_of_atoms": 0.25, "formation_energy_eV_per_atom": -0.526, "structure_is_by_analogy": true}, {"formula": "SrMgSi2", "space_group": "Pnma", "share_of_atoms": 0.2, "formation_energy_eV_per_atom": -0.41, "structure_is_from": "the Materials Project"}, {"formula": "SrMgGe", "space_group": "P4/nmm", "share_of_atoms": 0.15, "formation_energy_eV_per_atom": -0.64, "structure_is_by_analogy": true}], "energy_above_that_mixture_meV_per_atom": 58}, "structure": {"cell": {"a": 4.528, "c": 11.324}, "sites": [["Sr", "2g", 0, 0.5, 0.2573], ["Mg", "1a", 0, 0, 0], ["Mg", "1b", 0.5, 0.5, 0], ["Mg", "2g", 0, 0.5, 0.6311], ["Ge", "1c", 0.5, 0.5, 0.5], ["Ge", "2g", 0, 0.5, 0.8617], ["Si", "1d", 0, 0, 0.5]], "relaxed_in": "r²SCAN", "before_relaxation": {"source": "a calculated one from the Alexandria database", "space_group": "P-4m2", "cell": {"a": 4.535, "c": 11.45}, "sites": [["Sr", "2g", 0, 0.5, 0.2557], ["Mg", "1a", 0, 0, 0], ["Mg", "1b", 0.5, 0.5, 0], ["Mg", "2g", 0, 0.5, 0.6321], ["Ge", "1c", 0.5, 0.5, 0.5], ["Ge", "2g", 0, 0.5, 0.8615], ["Si", "1d", 0, 0, 0.5]]}}, "notes_on_the_results": {"notes": ["The formation energy is relative to fcc Sr (ferromagnetic in r²SCAN, unlike the real metal; the moments lower that metal by about 8 meV per Sr atom), hcp Mg, diamond Ge and diamond Si.", "No lower state came from starting with parallel or opposed spins.", "It has no gap, as the valence and conduction bands overlap, by at least 0.56 eV."]}, "run_times": {"relaxation_and_ground_state": ["The learned potential PET-MAD, first guess at the structure, which DFT may not use (10 atoms): 11 s on 4 vCPUs (AMD EPYC).", "r²SCAN single point, 7 runs: from 11 s (10 atoms, 36 k-points, spin-polarised) to 24 s (20 atoms, 64 k-points, spin-polarised, light settings) on 4 vCPUs (AMD EPYC), summing to 2.0 min.", "r²SCAN single point (20 atoms, 64 k-points, spin-polarised, light settings): 13 s on 16 vCPUs (AMD EPYC).", "r²SCAN relaxation (10 atoms, 192 k-points, 5 steps): 11 s on 16 vCPUs (AMD EPYC).", "r²SCAN single point with band energies, 2 runs (10 atoms, 196 k-points): 13 s (bands at 93 k-points) and 15 s (bands at 330 k-points) on 16 vCPUs (AMD EPYC).", "r²SCAN single point with band energies, 2 runs (10 atoms, 196 k-points): 24 s (bands at 43 k-points) and 28 s (bands at 60 k-points) on 4 vCPUs (AMD EPYC).", "Together these used 26 vCPU-minutes."]}}